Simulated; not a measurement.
{"formula": "ScRu3C", "space_group": "Pm-3m", "property": "phonon-limited electrical resistivity", "method": {"name": "Harmonic phonons and their coupling to the electrons by linear response in r²SCAN, without spin–orbit coupling, and then the Boltzmann equation, whose result our own script scales to the converged plasma energy", "program": "dft", "known_error": "In our tests it gave 0.35 to 1.6 times the measured resistivities of 37 compounds, and typically 0.85 times."}, "notes": ["The mesh of phonons stands for a supercell 12 Å wide. The electrons' smearing of 0.4 eV, with which the phonons were calculated, can hide a weak charge-density wave. For the sums over the Fermi surface, the phonons and their coupling were interpolated onto a much denser mesh.", "The wire is a square one along an edge of the cubic cell, whose walls scatter every electron diffusely. Wires in other directions may differ: in our two tests on cubic metals, they gave up to 7% more in NiAl, and about twice as much in ReO₃.", "In our tests on 20 superconductors, λ in r²SCAN was typically 1.5 times the value inferred from experiment."], "caution": "Some of these results are doubtful; see the notes after them.", "values": {"resistivity_300K_microohm_cm": 14, "resistivity_rise_300K_percent_per_K": 0.38, "resistivity_77K_microohm_cm": 1.8, "resistivity_of_8nm_wire_along_best_of_three_axes_300K_microohm_cm": 36, "current_weighted_mean_free_path_300K_nm": 11, "drude_lifetime_300K_fs": 18, "electronic_thermal_conductivity_by_wiedemann_franz_300K_W_per_m_K": 52, "plasma_energy_eV": 4.4, "root_mean_square_fermi_speed_1e6_m_per_s": 0.48, "states_of_both_spins_at_fermi_level_per_eV_per_atom": 0.43, "electron_phonon_coupling_lambda": 0.22, "transport_electron_phonon_coupling": 0.25, "phonon_energy_below_which_half_of_the_transport_coupling_lies_meV": 19, "phonon_energy_below_which_half_of_the_resistivity_at_77K_lies_meV": 19}, "structure": {"cell": {"a": 4.056}, "sites": [["Sc", "1a", 0, 0, 0], ["Ru", "3c", 0, 0.5, 0.5], ["C", "1b", 0.5, 0.5, 0.5]], "relaxed_in": "r²SCAN", "starting_structure": "a calculated one from the Materials Project"}, "ground_state": {"method": "r²SCAN", "program": "dft", "energy_above_hull_meV_per_atom": 0, "magnetic_order": "none"}, "notes_on_the_results": {"notes": ["The density of states is averaged over much less than 0.1 eV, and a mean over that range differs from it.", "In μΩ cm, the resistivity is 1207 times the transport coupling, λ_tr, over the square of the plasma energy in eV, times 0.93 for how fully 300 K excites the phonons, and times 0.97 for the rest: the current favours the states that scatter least, and the bands change within kT of the Fermi level. The rise with temperature and the value at 77 K are by Ziman's formula, which at 77 K lay 10 to 80% above the full Boltzmann equation in our tests.", "The mean free path isn't scaled to the converged plasma energy, and its convergence with the mesh for the Fermi surface wasn't checked. With an eighth of the points on the mesh for the Fermi surface, the resistivity comes out within 1%, and the wire's differs by 3%. The full mesh's density of states is within 3% of the converged one. The phonons' own mesh wasn't refined. The phonons were calculated directly at none of the wavevectors that would double the primitive cell, so an instability there could be missed."]}, "run_times": {"this_property": ["r²SCAN single point, 2 runs (5 atoms): 5 s (128 k-points) and 9 s (1,372 k-points) on 4 vCPUs (AMD EPYC).", "r²SCAN relaxation (5 atoms, 9×9×9 k-mesh, 2 steps): 7 s on 4 vCPUs (AMD EPYC).", "r²SCAN DFPT electron–phonon coupling with its ground state, Boltzmann resistivity and Eliashberg equations (5 atoms, 9×9×9 k-mesh, 3×3×3 q-mesh, 24×24×24 fine k- and q-mesh): 14 min on 16 vCPUs (AMD EPYC).", "Together these used 3.6 vCPU-hours."]}}